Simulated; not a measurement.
{"material": "Pd₂Si on 4H-SiC(0001)", "family": "contacts to silicon carbide", "design": {"semiconductor": "4H-SiC", "face": "(0001)", "contact": "Pd2Si"}, "name": "Pd₂Si on 4H-SiC(0001)", "semiconductor": "4H-SiC", "semiconductor_face": "(0001)", "contact": "Pd2Si", "contact_structure": "Fe₂P type", "contact_space_group": "P-62m", "spin": "none, so any magnetic order is left out", "terminating_element": null, "segregated_element": null, "method": "Periodic cells of alternating semiconductor and contact, each with two interfaces and its own orientation of the contact, which takes the strain. The learned potential PET-MAD chose each cell's endings and arrangement. Our DFT code then relaxed all but the semiconductor's middle in r²SCAN (PAW, 480 eV). A barrier joins r²SCAN's Fermi level to the bulk's HSE06 band edges through the electrostatic potential in that middle, with spin–orbit coupling in the valence edge. It is the named face's, and the interface energy is the mean of that face's and the opposite one's. The interface energy is against the bulk semiconductor and the strained contact, whose strain energy is the learned potential's, at the chemical potentials given, and against the pure element for any added atoms. A relaxation has settled once its forces are under 0.12 eV/Å and the next step promises under 0.03 eV, or once they are under 0.35 eV/Å and two steps have gained under 0.03 eV.", "check_against_measurements": {"summary": "This method failed its comparison with measurements on such contacts. Against 8 published barriers of cleanly laid or reacted contacts on bare 6H-SiC, it was 0.39 eV off (root mean square), and 0.18 eV too high on average. Seven more, on oxygen-covered 3C-SiC, were 0.71 eV too low. Over all 15, the difference between two contacts was 0.51 eV off, which is worse than the 0.41 eV of predicting none, and had the right sign in only 12 of 23 pairs that differ by 0.2 eV or more. Most compounds, and interface energies, are unchecked. The calculated gaps are 0.11 to 0.14 eV under the measured ones in Hara's thesis (Kyoto University). So these values are this method's, and aren't known to be a real contact's.", "properties": {}}, "notes": ["on this polar face the barrier is rough, as the potential's slope in the semiconductor's middle is followed in a straight line to the face", "every interface is clean and at 0 K; the search lets the outer 3 to 4 Å of each crystal mix, which for a reactive metal can take up most or all of the contact, as that may be only 11 Å thick", "the search is short and can miss the lowest arrangement, and the barriers have no image lowering or band bending", "the k-mesh is shifted to leave out the zone's centre, so states at a band's very edge aren't sampled; a negative barrier means that the Fermi level lies in the band, and its size is rough", "VASP supplied the band edges' small steps from the k-mesh to the true extrema, and the spin–orbit shift", "the search could add or remove outer atoms, so the element that meets the contact needn't be the one that usually ends this face"], "electron_barrier_eV": 1.73, "hole_barrier_eV": 1.4, "hse06_band_gap_eV": 3.14, "interface_energy_J_per_m2": 1.89, "values_are": "means over the cells", "cells_without_a_result": 0, "barrier_standard_error_eV": 0.19, "barrier_standard_error_is": "from the 0.27 eV by which such a contact's cells usually scatter", "chemical_potentials_against_the_elements_eV": {"Si": -0.36, "C": -0.36, "Pd": -0.86}, "cells": [{"contact_face": "(0001)", "contact_strains_percent": [-4.9, -4.9], "area_angstrom2": 32.8, "formula": "C36Pd23Si52", "electron_barrier_eV": 1.83, "hole_barrier_eV": 1.31, "interface_energy_J_per_m2": 1.74, "rough_electron_barrier_at_the_opposite_face_eV": 0.93, "k_mesh": [6, 6, 1], "largest_force_eV_per_angstrom": 0.057, "relaxation_settled": true, "thickest_mixed_layer_angstrom": 0.0, "contact_atoms": 35, "contact_atoms_over_3.6_angstrom_from_the_semiconductors": 26, "structure_from_the_learned_potential": {"lattice_angstrom": [[6.152, 0.0, 0.0], [-3.076, 5.327, 0.0], [2.25, 1.407, 39.918]], "species": ["Si", "Si", "Pd", "Pd", "Pd", "Si", "Pd", "Pd", "Si", "Si", "Si", "Si", "C", "C", "C", "C", "Si", "Si", "Si", "Si", "C", "C", "C", "C", "Si", "Si", "Si", "Si", "C", "C", "C", "C", "Si", "Si", "Si", "Si", "C", "C", "C", "C", "Si", "Si", "Si", "Si", "C", "C", "C", "C", "Si", "Si", "Si", "Si", "C", "C", "C", "C", "Si", "Si", "Si", "Si", "C", "C", "C", "C", "Si", "Si", "Si", "Si", "C", "C", "C", "C", "Si", "Si", "Si", "Si", "C", "C", "C", "C", "Si", "Si", "Si", "Si", "Pd", "Pd", "Pd", "Si", "Si", "Si", "Pd", "Pd", "Pd", "Si", "Pd", "Pd", "Pd", "Si", "Si", "Pd", "Pd", "Pd", "Si", "Pd", "Pd", "Pd", "Si", "Si", "Pd", "Pd", "Pd"], "cartesian_positions_angstrom": [[3.912, 0.379, -15.851], [0.808, 2.136, -15.851], [-1.46, 2.544, -15.744], [2.279, 3.919, -15.666], [-1.439, 5.32, -15.663], [-2.406, 4.18, -13.807], [2.859, 1.842, -13.778], [0.068, 3.764, -13.774], [-1.406, 2.448, -12.316], [3.593, 0.138, -12.271], [1.171, 2.282, -12.254], [-0.145, 0.252, -12.147], [3.115, 0.02, -10.433], [-1.542, 2.673, -10.429], [1.497, 2.641, -10.408], [3.075, 5.32, -10.311], [-1.509, 4.452, -9.803], [3.066, 1.785, -9.786], [1.536, 4.416, -9.752], [-0.02, 1.775, -9.705], [-1.522, 4.439, -7.903], [3.074, 1.779, -7.898], [1.532, 4.427, -7.874], [-0.011, 1.777, -7.848], [3.084, 3.553, -7.25], [1.54, 0.885, -7.244], [4.604, 0.88, -7.235], [-0.002, 3.552, -7.225], [-0.001, 3.552, -5.342], [1.539, 0.887, -5.354], [3.08, 3.552, -5.357], [4.61, 0.885, -5.349], [1.539, 4.437, -4.721], [3.075, 1.776, -4.722], [-1.538, 4.44, -4.719], [-0.001, 1.774, -4.722], [1.538, 4.44, -2.836], [3.076, 1.776, -2.836], [-1.538, 4.44, -2.836], [0.0, 1.776, -2.836], [0.0, 0.0, -2.205], [-1.538, 2.664, -2.205], [3.076, 0.0, -2.205], [1.538, 2.664, -2.205], [0.0, 0.0, -0.312], [-1.538, 2.664, -0.312], [3.076, 0.0, -0.312], [1.538, 2.664, -0.312], [1.538, 4.44, 0.312], [3.076, 1.776, 0.312], [-1.538, 4.44, 0.312], [0.0, 1.776, 0.312], [1.538, 4.44, 2.199], [3.076, 1.776, 2.199], [-1.538, 4.44, 2.199], [0.0, 1.776, 2.199], [0.0, 3.552, 2.83], [1.538, 0.888, 2.83], [3.076, 3.552, 2.83], [4.614, 0.888, 2.83], [-0.002, 3.553, 4.727], [1.54, 0.892, 4.727], [3.077, 3.553, 4.721], [4.616, 0.887, 4.727], [1.539, 4.436, 5.348], [3.08, 1.78, 5.348], [-1.542, 4.442, 5.349], [0.001, 1.777, 5.354], [1.536, 4.43, 7.236], [-1.546, 4.45, 7.237], [3.088, 1.781, 7.237], [0.001, 1.778, 7.25], [0.001, 5.329, 7.851], [-1.531, 2.68, 7.878], [1.548, 2.654, 7.878], [3.061, 5.327, 7.878], [-0.001, 5.33, 9.725], [1.563, 2.629, 9.786], [-1.518, 2.707, 9.787], [3.03, 5.327, 9.787], [3.125, 1.758, 10.407], [1.495, 4.411, 10.408], [-1.544, 4.494, 10.409], [0.0, 1.779, 10.425], [0.86, 3.98, 12.716], [3.81, 1.415, 12.717], [-1.598, 5.255, 12.716], [-0.003, 1.775, 12.838], [3.076, 3.549, 13.094], [-0.001, 5.323, 14.654], [1.756, 2.064, 14.692], [-1.136, 3.148, 14.694], [5.526, 0.104, 14.694], [-0.002, 1.771, 16.644], [-1.595, 5.301, 16.581], [0.816, 3.952, 16.58], [3.853, 1.387, 16.584], [3.076, 3.547, 16.576], [-0.0, 5.32, 18.484], [1.837, 2.119, 18.487], [-1.222, 3.192, 18.489], [2.455, 5.326, 18.489], [-0.002, 1.77, 20.357], [-1.594, 5.323, 20.387], [0.798, 3.939, 20.401], [3.868, 1.376, 20.387], [3.076, 3.547, 20.355], [-0.008, 5.333, 22.305], [1.854, 2.108, 22.303], [-1.252, 3.205, 22.285], [2.457, 5.343, 22.286]]}, "structure_relaxed_in_r2scan": {"lattice_angstrom": [[6.152, 0.0, 0.0], [-3.076, 5.327, 0.0], [2.243, 1.426, 39.911]], "species": ["Si", "Si", "Pd", "Pd", "Pd", "Si", "Pd", "Pd", "Si", "Si", "Si", "Si", "C", "C", "C", "C", "Si", "Si", "Si", "Si", "C", "C", "C", "C", "Si", "Si", "Si", "Si", "C", "C", "C", "C", "Si", "Si", "Si", "Si", "C", "C", "C", "C", "Si", "Si", "Si", "Si", "C", "C", "C", "C", "Si", "Si", "Si", "Si", "C", "C", "C", "C", "Si", "Si", "Si", "Si", "C", "C", "C", "C", "Si", "Si", "Si", "Si", "C", "C", "C", "C", "Si", "Si", "Si", "Si", "C", "C", "C", "C", "Si", "Si", "Si", "Si", "Pd", "Pd", "Pd", "Si", "Si", "Si", "Pd", "Pd", "Pd", "Si", "Pd", "Pd", "Pd", "Si", "Si", "Pd", "Pd", "Pd", "Si", "Pd", "Pd", "Pd", "Si", "Si", "Pd", "Pd", "Pd"], "cartesian_positions_angstrom": [[3.9, 0.383, -15.868], [0.804, 2.15, -15.887], [-1.463, 2.545, -15.749], [2.274, 3.918, -15.67], [-1.444, 5.327, -15.672], [-2.396, 4.175, -13.805], [2.86, 1.84, -13.774], [0.065, 3.779, -13.787], [-1.41, 2.469, -12.315], [3.6, 0.138, -12.272], [1.167, 2.304, -12.258], [-0.147, 0.256, -12.14], [3.121, 0.019, -10.43], [-1.539, 2.672, -10.418], [1.498, 2.64, -10.406], [3.08, 5.32, -10.299], [-1.506, 4.45, -9.805], [3.068, 1.784, -9.788], [1.538, 4.417, -9.752], [-0.016, 1.774, -9.702], [-1.521, 4.439, -7.898], [3.074, 1.779, -7.894], [1.533, 4.426, -7.868], [-0.01, 1.779, -7.843], [3.085, 3.553, -7.252], [1.541, 0.885, -7.246], [4.604, 0.881, -7.238], [-0.002, 3.553, -7.224], [-0.001, 3.552, -5.341], [1.54, 0.887, -5.354], [3.08, 3.552, -5.356], [4.609, 0.885, -5.349], [1.539, 4.438, -4.72], [3.075, 1.776, -4.721], [-1.538, 4.44, -4.719], [-0.001, 1.774, -4.722], [1.538, 4.44, -2.836], [3.076, 1.776, -2.836], [-1.538, 4.44, -2.836], [0.0, 1.776, -2.836], [0.0, 0.0, -2.205], [-1.538, 2.664, -2.205], [3.076, 0.0, -2.205], [1.538, 2.664, -2.205], [0.0, 0.0, -0.312], [-1.538, 2.664, -0.312], [3.076, 0.0, -0.312], [1.538, 2.664, -0.312], [1.538, 4.44, 0.312], [3.076, 1.776, 0.312], [-1.538, 4.44, 0.312], [0.0, 1.776, 0.312], [1.538, 4.44, 2.199], [3.076, 1.776, 2.199], [-1.538, 4.44, 2.199], [0.0, 1.776, 2.199], [0.0, 3.552, 2.83], [1.538, 0.888, 2.83], [3.076, 3.552, 2.83], [4.614, 0.888, 2.83], [-0.004, 3.55, 4.723], [1.539, 0.89, 4.724], [3.076, 3.55, 4.716], [4.616, 0.884, 4.723], [1.538, 4.432, 5.348], [3.081, 1.777, 5.348], [-1.544, 4.441, 5.349], [-0.001, 1.774, 5.356], [1.534, 4.421, 7.232], [-1.549, 4.448, 7.233], [3.09, 1.778, 7.232], [-0.001, 1.773, 7.249], [0.0, 5.325, 7.848], [-1.532, 2.682, 7.88], [1.551, 2.644, 7.878], [3.054, 5.32, 7.879], [0.001, 5.324, 9.722], [1.566, 2.62, 9.781], [-1.52, 2.706, 9.787], [3.026, 5.317, 9.784], [3.126, 1.749, 10.418], [1.492, 4.398, 10.419], [-1.545, 4.496, 10.421], [-0.0, 1.771, 10.4], [0.86, 3.994, 12.744], [3.804, 1.41, 12.745], [-1.585, 5.256, 12.745], [0.002, 1.776, 12.822], [3.079, 3.551, 12.992], [0.002, 5.328, 14.676], [1.75, 2.053, 14.685], [-1.116, 3.158, 14.684], [5.521, 0.095, 14.683], [0.002, 1.775, 16.647], [-1.598, 5.302, 16.594], [0.825, 3.955, 16.589], [3.854, 1.398, 16.583], [3.079, 3.55, 16.556], [0.0, 5.329, 18.486], [1.836, 2.116, 18.488], [-1.2, 3.194, 18.483], [2.447, 5.348, 18.485], [-0.0, 1.781, 20.328], [-1.602, 5.328, 20.38], [0.802, 3.95, 20.392], [3.869, 1.394, 20.383], [3.073, 3.556, 20.326], [-0.012, 5.346, 22.291], [1.851, 2.112, 22.292], [-1.246, 3.221, 22.275], [2.447, 5.366, 22.277]]}}, {"contact_face": "(10-10)", "contact_strains_percent": [1.5, -4.9], "area_angstrom2": 65.5, "formula": "C72Pd48Si103", "electron_barrier_eV": 1.64, "hole_barrier_eV": 1.5, "interface_energy_J_per_m2": 2.04, "rough_electron_barrier_at_the_opposite_face_eV": 1.09, "k_mesh": [4, 4, 1], "largest_force_eV_per_angstrom": 0.091, "relaxation_settled": true, "thickest_mixed_layer_angstrom": 0.0, "contact_atoms": 71, "contact_atoms_over_3.6_angstrom_from_the_semiconductors": 54, "structure_from_the_learned_potential": {"lattice_angstrom": [[6.152, 0.0, 0.0], [0.0, 10.655, 0.0], [0.592, -3.468, 40.325]], "species": ["Pd", "Pd", "Pd", "Si", "Pd", "Si", "Si", "Pd", "Pd", "Si", "Si", "Pd", "Pd", "Pd", "Pd", "Pd", "Pd", "Si", "Si", "Si", "Si", "Si", "Si", "Si", "Si", "C", "C", "C", "C", "C", "C", "C", "C", "Si", "Si", "Si", "Si", "Si", "Si", "Si", "Si", "C", "C", "C", "C", "C", "C", "C", "C", "Si", "Si", "Si", "Si", "Si", "Si", "Si", "Si", "C", "C", "C", "C", "C", "C", "C", "C", "Si", "Si", "Si", "Si", "Si", "Si", "Si", "Si", "C", "C", "C", "C", "C", "C", "C", "C", "Si", "Si", "Si", "Si", "Si", "Si", "Si", "Si", "C", "C", "C", "C", "C", "C", "C", "C", "Si", "Si", "Si", "Si", "Si", "Si", "Si", "Si", "C", "C", "C", "C", "C", "C", "C", "C", "Si", "Si", "Si", "Si", "Si", "Si", "Si", "Si", "C", "C", "C", "C", "C", "C", "C", "C", "Si", "Si", "Si", "Si", "Si", "Si", "Si", "Si", "C", "C", "C", "C", "C", "C", "C", "C", "Si", "Si", "Si", "Si", "Si", "Si", "Si", "Si", "C", "C", "C", "C", "C", "C", "C", "C", "Si", "Si", "Si", "Si", "Si", "Si", "Si", "Si", "Pd", "Pd", "Si", "Si", "Pd", "Pd", "Pd", "Si", "Pd", "Pd", "Pd", "Pd", "Si", "Si", "Si", "Pd", "Pd", "Pd", "Pd", "Pd", "Pd", "Si", "Si", "Si", "Pd", "Pd", "Pd", "Pd", "Pd", "Pd", "Pd", "Pd", "Pd", "Si", "Si", "Si", "Pd", "Pd", "Pd", "Si", "Si", "Si", "Pd", "Pd", "Pd", "Pd", "Pd", "Pd", "Si", "Si", "Si", "Pd", "Pd", "Pd"], "cartesian_positions_angstrom": [[5.211, 8.688, -16.374], [5.208, 5.121, -16.253], [3.105, 3.367, -16.254], [1.536, 1.683, -16.085], [3.105, 10.577, -16.113], [1.419, 5.115, -16.076], [1.488, 8.708, -15.954], [3.073, 6.878, -15.896], [5.356, 1.776, -15.856], [5.09, 10.414, -14.74], [3.588, 4.796, -14.42], [1.236, 0.451, -13.954], [5.851, 3.779, -13.795], [3.209, 9.023, -13.82], [1.399, 6.001, -13.744], [3.155, 2.331, -13.73], [0.116, 8.573, -13.655], [1.187, 2.41, -12.376], [3.417, 0.233, -12.36], [5.785, 5.57, -12.27], [1.877, 7.813, -12.25], [4.536, 7.77, -12.216], [3.264, 5.687, -12.211], [5.892, 0.151, -12.17], [4.844, 2.401, -12.167], [1.495, 2.636, -10.468], [3.09, 0.028, -10.461], [6.118, 5.349, -10.419], [1.583, 7.977, -10.392], [3.071, 5.311, -10.376], [4.617, 8.0, -10.344], [4.616, 2.668, -10.342], [0.001, 10.63, -10.327], [1.509, 4.425, -9.839], [1.565, 9.767, -9.803], [3.052, 1.786, -9.791], [0.016, 7.117, -9.761], [4.608, 4.44, -9.747], [4.602, 9.77, -9.746], [-0.002, 1.762, -9.718], [3.094, 7.093, -9.708], [1.526, 4.433, -7.925], [1.553, 9.765, -7.902], [3.062, 1.776, -7.899], [0.01, 7.105, -7.879], [4.613, 4.44, -7.871], [4.604, 9.768, -7.869], [-0.0, 1.772, -7.853], [3.081, 7.095, -7.846], [3.065, 3.552, -7.256], [0.007, 8.884, -7.248], [1.538, 6.204, -7.243], [1.54, 0.881, -7.239], [-0.0, 3.551, -7.24], [4.603, 0.889, -7.238], [3.075, 8.877, -7.228], [4.624, 6.214, -7.229], [3.074, 8.878, -5.343], [0.003, 8.88, -5.356], [4.609, 0.889, -5.349], [3.071, 3.553, -5.361], [1.539, 0.886, -5.349], [0.002, 3.553, -5.35], [4.618, 6.214, -5.345], [1.538, 6.21, -5.352], [4.614, 9.766, -4.722], [1.538, 9.767, -4.719], [-0.001, 1.775, -4.724], [4.613, 4.437, -4.723], [3.074, 1.778, -4.722], [1.537, 4.438, -4.72], [0.003, 7.103, -4.722], [3.077, 7.1, -4.721], [4.614, 9.767, -2.836], [1.538, 9.767, -2.836], [0.0, 1.776, -2.836], [4.614, 4.44, -2.836], [3.076, 1.776, -2.836], [1.538, 4.44, -2.836], [0.0, 7.103, -2.836], [3.076, 7.103, -2.836], [0.0, 0.0, -2.205], [3.076, 0.0, -2.205], [1.538, 2.664, -2.205], [0.0, 5.327, -2.205], [4.614, 2.664, -2.205], [3.076, 5.327, -2.205], [1.538, 7.991, -2.205], [4.614, 7.991, -2.205], [0.0, 0.0, -0.312], [3.076, 0.0, -0.312], [1.538, 2.664, -0.312], [0.0, 5.327, -0.312], [4.614, 2.664, -0.312], [3.076, 5.327, -0.312], [1.538, 7.991, -0.312], [4.614, 7.991, -0.312], [4.614, 9.767, 0.312], [1.538, 9.767, 0.312], [0.0, 1.776, 0.312], [4.614, 4.44, 0.312], [3.076, 1.776, 0.312], [1.538, 4.44, 0.312], [0.0, 7.103, 0.312], [3.076, 7.103, 0.312], [4.614, 9.767, 2.199], [1.538, 9.767, 2.199], [0.0, 1.776, 2.199], [4.614, 4.44, 2.199], [3.076, 1.776, 2.199], [1.538, 4.44, 2.199], [0.0, 7.103, 2.199], [3.076, 7.103, 2.199], [3.076, 8.879, 2.83], [0.0, 8.879, 2.83], [4.614, 0.888, 2.83], [3.076, 3.552, 2.83], [1.538, 0.888, 2.83], [0.0, 3.552, 2.83], [4.614, 6.215, 2.83], [1.538, 6.215, 2.83], [3.078, 8.884, 4.726], [0.002, 8.882, 4.727], [4.613, 0.894, 4.732], [3.075, 3.553, 4.731], [1.539, 0.89, 4.732], [0.002, 3.548, 4.727], [4.614, 6.211, 4.72], [1.537, 6.215, 4.721], [4.617, 9.775, 5.351], [1.54, 9.77, 5.354], [0.001, 1.776, 5.361], [4.618, 4.436, 5.348], [3.073, 1.78, 5.361], [1.534, 4.44, 5.352], [-0.002, 7.101, 5.338], [3.077, 7.104, 5.334], [3.077, 7.103, 7.212], [6.143, 7.102, 7.222], [4.622, 4.43, 7.238], [4.623, 9.782, 7.244], [1.529, 4.446, 7.246], [1.544, 9.766, 7.25], [0.002, 1.775, 7.26], [3.07, 1.783, 7.261], [3.086, 5.325, 7.838], [1.533, 7.976, 7.841], [4.611, 8.0, 7.84], [3.084, 10.66, 7.883], [6.14, 5.338, 7.88], [4.615, 2.66, 7.89], [1.529, 2.675, 7.894], [0.013, 10.656, 7.895], [3.102, 5.325, 9.708], [1.533, 7.944, 9.724], [4.598, 8.012, 9.721], [4.608, 2.65, 9.801], [3.092, 0.006, 9.798], [1.506, 2.702, 9.809], [6.128, 5.356, 9.812], [0.042, 10.648, 9.82], [3.086, 7.085, 10.341], [1.557, 4.502, 10.389], [1.572, 9.696, 10.39], [6.112, 7.159, 10.439], [3.043, 1.801, 10.444], [4.652, 9.757, 10.447], [4.591, 4.434, 10.458], [6.147, 1.772, 10.479], [5.795, 8.518, 12.564], [3.75, 3.458, 12.625], [2.029, 8.837, 12.648], [2.008, 5.159, 12.661], [3.819, 10.494, 12.674], [3.495, 7.0, 12.667], [5.716, 5.335, 12.806], [2.143, 1.664, 12.814], [5.908, 1.685, 12.876], [1.243, 7.0, 14.242], [1.336, 10.482, 14.242], [1.324, 3.504, 14.257], [5.15, 3.558, 14.608], [5.098, 6.997, 14.636], [5.168, 10.478, 14.649], [3.483, 1.676, 14.912], [3.38, 8.737, 14.99], [3.351, 5.257, 14.999], [0.32, 5.23, 16.244], [0.289, 8.77, 16.223], [0.305, 1.671, 16.162], [2.083, 3.447, 16.556], [2.067, 7.013, 16.534], [2.078, 10.556, 16.54], [4.399, 3.462, 16.927], [4.379, 6.988, 16.971], [4.379, 10.548, 16.941], [0.65, 3.444, 18.493], [0.653, 6.99, 18.491], [0.641, 10.567, 18.455], [2.757, 5.202, 18.462], [2.75, 8.774, 18.469], [2.762, 1.691, 18.417], [5.185, 5.214, 18.481], [5.175, 8.77, 18.468], [5.179, 1.693, 18.445], [4.379, 3.458, 20.012], [4.355, 6.967, 19.979], [4.362, 10.578, 19.943], [2.074, 3.47, 20.434], [2.057, 6.975, 20.437], [2.06, 10.566, 20.379], [0.301, 5.233, 20.774], [0.27, 8.776, 20.703], [0.292, 1.683, 20.728], [3.374, 5.202, 22.053], [3.364, 8.777, 21.899], [3.349, 1.699, 21.946], [5.103, 3.387, 22.353], [5.131, 7.028, 22.248], [5.167, 10.527, 22.196], [1.313, 3.44, 22.736], [1.288, 7.087, 22.738], [1.288, 10.544, 22.678]]}, "structure_relaxed_in_r2scan": {"lattice_angstrom": [[6.152, 0.0, 0.0], [0.0, 10.655, 0.0], [0.528, -3.473, 40.292]], "species": ["Pd", "Pd", "Pd", "Si", "Pd", "Si", "Si", "Pd", "Pd", "Si", "Si", "Pd", "Pd", "Pd", "Pd", "Pd", "Pd", "Si", "Si", "Si", "Si", "Si", "Si", "Si", "Si", "C", "C", "C", "C", "C", "C", "C", "C", "Si", "Si", "Si", "Si", "Si", "Si", "Si", "Si", "C", "C", "C", "C", "C", "C", "C", "C", "Si", "Si", "Si", "Si", "Si", "Si", "Si", "Si", "C", "C", "C", "C", "C", "C", "C", "C", "Si", "Si", "Si", "Si", "Si", "Si", "Si", "Si", "C", "C", "C", "C", "C", "C", "C", "C", "Si", "Si", "Si", "Si", "Si", "Si", "Si", "Si", "C", "C", "C", "C", "C", "C", "C", "C", "Si", "Si", "Si", "Si", "Si", "Si", "Si", "Si", "C", "C", "C", "C", "C", "C", "C", "C", "Si", "Si", "Si", "Si", "Si", "Si", "Si", "Si", "C", "C", "C", "C", "C", "C", "C", "C", "Si", "Si", "Si", "Si", "Si", "Si", "Si", "Si", "C", "C", "C", "C", "C", "C", "C", "C", "Si", "Si", "Si", "Si", "Si", "Si", "Si", "Si", "C", "C", "C", "C", "C", "C", "C", "C", "Si", "Si", "Si", "Si", "Si", "Si", "Si", "Si", "Pd", "Pd", "Si", "Si", "Pd", "Pd", "Pd", "Si", "Pd", "Pd", "Pd", "Pd", "Si", "Si", "Si", "Pd", "Pd", "Pd", "Pd", "Pd", "Pd", "Si", "Si", "Si", "Pd", "Pd", "Pd", "Pd", "Pd", "Pd", "Pd", "Pd", "Pd", "Si", "Si", "Si", "Pd", "Pd", "Pd", "Si", "Si", "Si", "Pd", "Pd", "Pd", "Pd", "Pd", "Pd", "Si", "Si", "Si", "Pd", "Pd", "Pd"], "cartesian_positions_angstrom": [[5.238, 8.656, -16.374], [5.267, 5.146, -16.219], [3.18, 3.347, -16.218], [1.555, 1.69, -16.093], [3.134, 10.58, -16.07], [1.483, 5.101, -16.105], [1.498, 8.702, -16.015], [3.105, 6.89, -15.874], [5.401, 1.768, -15.816], [5.152, 10.387, -14.765], [3.618, 4.805, -14.411], [1.246, 0.427, -13.88], [5.824, 3.793, -13.778], [3.196, 9.007, -13.825], [1.433, 5.993, -13.76], [3.173, 2.299, -13.72], [0.082, 8.536, -13.644], [1.179, 2.418, -12.377], [3.374, 0.224, -12.355], [5.816, 5.581, -12.301], [1.872, 7.818, -12.248], [4.483, 7.801, -12.203], [3.24, 5.712, -12.215], [5.861, 0.141, -12.173], [4.862, 2.392, -12.167], [1.494, 2.643, -10.467], [3.084, 0.038, -10.448], [6.111, 5.366, -10.433], [1.57, 7.987, -10.392], [3.074, 5.32, -10.383], [4.598, 8.007, -10.335], [4.618, 2.671, -10.342], [-0.011, 10.632, -10.331], [1.506, 4.431, -9.854], [1.555, 9.775, -9.807], [3.05, 1.794, -9.792], [0.003, 7.126, -9.764], [4.606, 4.442, -9.76], [4.592, 9.775, -9.743], [-0.002, 1.764, -9.723], [3.079, 7.098, -9.706], [1.523, 4.436, -7.929], [1.547, 9.766, -7.898], [3.059, 1.781, -7.892], [0.005, 7.107, -7.877], [4.612, 4.445, -7.876], [4.599, 9.771, -7.861], [-0.002, 1.772, -7.852], [3.074, 7.097, -7.842], [3.063, 3.555, -7.264], [0.002, 8.885, -7.251], [1.532, 6.203, -7.247], [1.538, 0.881, -7.243], [-0.002, 3.553, -7.248], [4.6, 0.892, -7.242], [3.07, 8.879, -7.231], [4.619, 6.215, -7.234], [3.072, 8.876, -5.342], [0.001, 8.879, -5.354], [4.608, 0.888, -5.349], [3.07, 3.552, -5.362], [1.537, 0.884, -5.35], [-0.0, 3.551, -5.353], [4.616, 6.213, -5.345], [1.536, 6.207, -5.352], [4.612, 9.767, -4.724], [1.537, 9.767, -4.72], [-0.002, 1.775, -4.726], [4.611, 4.437, -4.726], [3.072, 1.777, -4.725], [1.536, 4.437, -4.723], [0.001, 7.102, -4.724], [3.075, 7.1, -4.723], [4.614, 9.767, -2.836], [1.538, 9.767, -2.836], [0.0, 1.776, -2.836], [4.614, 4.44, -2.836], [3.076, 1.776, -2.836], [1.538, 4.44, -2.836], [0.0, 7.103, -2.836], [3.076, 7.103, -2.836], [0.0, 0.0, -2.205], [3.076, 0.0, -2.205], [1.538, 2.664, -2.205], [0.0, 5.327, -2.205], [4.614, 2.664, -2.205], [3.076, 5.327, -2.205], [1.538, 7.991, -2.205], [4.614, 7.991, -2.205], [0.0, 0.0, -0.312], [3.076, 0.0, -0.312], [1.538, 2.664, -0.312], [0.0, 5.327, -0.312], [4.614, 2.664, -0.312], [3.076, 5.327, -0.312], [1.538, 7.991, -0.312], [4.614, 7.991, -0.312], [4.614, 9.767, 0.312], [1.538, 9.767, 0.312], [0.0, 1.776, 0.312], [4.614, 4.44, 0.312], [3.076, 1.776, 0.312], [1.538, 4.44, 0.312], [0.0, 7.103, 0.312], [3.076, 7.103, 0.312], [4.614, 9.767, 2.199], [1.538, 9.767, 2.199], [0.0, 1.776, 2.199], [4.614, 4.44, 2.199], [3.076, 1.776, 2.199], [1.538, 4.44, 2.199], [0.0, 7.103, 2.199], [3.076, 7.103, 2.199], [3.076, 8.879, 2.83], [0.0, 8.879, 2.83], [4.614, 0.888, 2.83], [3.076, 3.552, 2.83], [1.538, 0.888, 2.83], [0.0, 3.552, 2.83], [4.614, 6.215, 2.83], [1.538, 6.215, 2.83], [3.072, 8.885, 4.722], [-0.005, 8.884, 4.726], [4.605, 0.896, 4.728], [3.066, 3.551, 4.728], [1.532, 0.888, 4.729], [-0.005, 3.547, 4.72], [4.607, 6.212, 4.714], [1.53, 6.215, 4.714], [4.608, 9.78, 5.357], [1.534, 9.77, 5.363], [-0.006, 1.777, 5.366], [4.611, 4.436, 5.347], [3.064, 1.78, 5.371], [1.523, 4.442, 5.354], [-0.009, 7.102, 5.34], [3.068, 7.105, 5.333], [3.063, 7.103, 7.201], [6.131, 7.105, 7.216], [4.606, 4.431, 7.23], [4.605, 9.793, 7.246], [1.512, 4.451, 7.242], [1.532, 9.767, 7.259], [-0.01, 1.78, 7.26], [3.051, 1.788, 7.273], [3.071, 5.329, 7.84], [1.522, 7.972, 7.85], [4.594, 8.008, 7.832], [3.064, 10.665, 7.907], [6.12, 5.344, 7.882], [4.601, 2.665, 7.9], [1.507, 2.687, 7.91], [-0.001, 10.664, 7.908], [3.076, 5.331, 9.696], [1.512, 7.942, 9.73], [4.569, 8.026, 9.692], [4.593, 2.657, 9.8], [3.05, 0.01, 9.839], [1.481, 2.717, 9.824], [6.098, 5.369, 9.809], [0.012, 10.658, 9.826], [3.076, 7.085, 10.349], [1.528, 4.524, 10.389], [1.52, 9.683, 10.418], [6.069, 7.173, 10.432], [3.018, 1.819, 10.46], [4.633, 9.748, 10.464], [4.561, 4.444, 10.471], [6.121, 1.781, 10.515], [5.884, 8.573, 12.541], [3.782, 3.405, 12.598], [2.108, 8.792, 12.709], [2.099, 5.152, 12.66], [3.818, 10.5, 12.65], [3.607, 6.993, 12.65], [5.782, 5.278, 12.832], [2.126, 1.676, 12.846], [5.934, 1.659, 12.937], [1.285, 6.981, 14.23], [1.358, 10.457, 14.24], [1.35, 3.514, 14.254], [5.18, 3.475, 14.613], [5.146, 6.992, 14.635], [5.188, 10.503, 14.625], [3.488, 1.663, 14.886], [3.433, 8.73, 14.951], [3.419, 5.234, 14.931], [0.358, 5.228, 16.235], [0.33, 8.746, 16.213], [0.367, 1.676, 16.192], [2.119, 3.456, 16.534], [2.101, 6.987, 16.522], [2.118, 10.535, 16.517], [4.419, 3.466, 16.918], [4.403, 6.966, 16.946], [4.414, 10.545, 16.915], [0.679, 3.452, 18.47], [0.673, 6.984, 18.468], [0.674, 10.549, 18.436], [2.787, 5.204, 18.484], [2.782, 8.76, 18.417], [2.787, 1.689, 18.353], [5.203, 5.21, 18.481], [5.199, 8.763, 18.43], [5.21, 1.682, 18.416], [4.394, 3.436, 19.987], [4.374, 6.985, 19.96], [4.371, 10.564, 19.906], [2.098, 3.457, 20.416], [2.079, 6.996, 20.422], [2.077, 10.539, 20.368], [0.321, 5.234, 20.724], [0.295, 8.773, 20.661], [0.318, 1.668, 20.668], [3.41, 5.205, 22.032], [3.338, 8.776, 21.898], [3.354, 1.675, 21.939], [5.1, 3.351, 22.324], [5.112, 7.046, 22.234], [5.144, 10.546, 22.167], [1.316, 3.43, 22.687], [1.267, 7.056, 22.704], [1.261, 10.547, 22.66]]}}], "notes_on_the_results": {"notes": ["the chemical potentials given are in the middle of the range that the two crystals allow; the search could add or remove atoms at those, as if from a reservoir, and the interface energy includes what that gained; had the two crystals been their only source, with pure elements left over, the same cells would give about 2.2 J/m², or less if those elements reacted in turn"]}, "run_times": ["structure search with the learned potential PET-MAD, 2 runs (111 to 223 atoms): 595 to 1,182 s each on 16 vCPUs (AMD EPYC, Intel Xeon).", "r²SCAN relaxation in our DFT code, 2 runs (111 to 223 atoms): 166 to 213 s each on 16 vCPUs (AMD EPYC).", "r²SCAN single point in our DFT code (111 atoms): 245 s on 16 vCPUs (AMD EPYC).", "r²SCAN single point in our DFT code (223 atoms): 835 s on 16 vCPUs (Intel Xeon)."]}